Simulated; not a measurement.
{"material": "A free film of wurtzite (P6₃mc) AlN with (0001) faces, 6 layers of cations thick, in a 2×2 cell, at its crystal's own lattice, with 4 × (NH2⁻ added on the polarisation's positive face and H⁺ added on its negative one) in the cell", "series": ["A free film of wurtzite (P6₃mc) AlN with (0001) faces, 6 layers of cations thick, in a 2×2 cell, at its crystal's own lattice. What changes is what cancels the polarisation's bound charge.", "A free film of wurtzite (P6₃mc) AlN with (0001) faces, 6 layers of cations thick, in a 2×2 cell, at its crystal's own lattice, with n × (NH2⁻ added on the polarisation's positive face and H⁺ added on its negative one) in the cell. What changes is the number n.", "A free film of a compound in the phase wurtzite (P6₃mc) with (0001) faces, 6 layers of cations thick, in a 2×2 cell, at its crystal's own lattice, with 4 × (NH2⁻ added on the polarisation's positive face and H⁺ added on its negative one) in the cell. What changes is the compound."], "method": "Plane-wave PAW DFT in VASP 6.6.1, with static nuclei and a 600 eV cutoff, on a neutral periodic film of Al24N28H12 with 14 Å of vacuum and a dipole correction. It was cut from the crystal's r²SCAN+rVV10 structure (indexed on a cell of 3.102, 3.102 and 4.970 Å at 90.0°, 90.0° and 120.0°), with a face of 6.203 × 6.203 Å at 60.0°. Energies are on a 3×3 k-mesh. There is no vibrational energy, substrate or electrode. The learned potential PET-MAD, with an electrostatic term of ours, relaxed 1182 arrangements of a face on 1 cut of the crystal, with the inside held, and then 30 whole films. With its steps, r²SCAN+rVV10 relaxed 5 structures, and this is the lowest that keeps the phase. The others ended +0.00, +0.00, +0.07 and +0.07 eV from it. No larger cell was searched, and no other phase unless the film fell into it. Its cations were cut only as they can be in the face's smallest cell. Every atom was free, with no symmetry. The other functionals' values are single points on that structure and on its crystal's. By our own marks, a film keeps its phase if at most a twentieth of its middle layers' bonds break, as few are new, and as vectors they lie within 0.28 Å of the crystal's on average. A bond that moves by over 1.2 Å counts as broken.", "known_errors": ["We have no measured energy for this sort of ending.", "The crystals' ionisation energies in HSE06, one-shot or self-consistent, against 9 from photoemission on oxides and GaN: 7% off on average (our mark is 10%), and 3 are too large in size; the changes between them are 71% off (mark 50%), and 24 of 27 go the right way. This missed our marks.", "A search with twice the effort, from another seed, found a lower form, by over 0.02 J/m², in 3 of 34 films with an ending or moved ions that keep their phase. The largest gain was 0.09 J/m², or 8% of their mean surface energy.", "The records give the forms so found, but a film with no such start may have missed as much.", "With hydrogen on the faces, the levels depend on which of several nearly tied arrangements is lowest. In 33 of our first 94 watered films with several forms, those within 0.1 eV of each other differed by over 0.5 eV in the vacuum's step, and by up to 1.9 eV, or 30% of an ionisation energy.", "In PBEsol, Quantum ESPRESSO's energies for each area differ from VASP's by 1.1% on average, in 82 of our bare films.", "On average over the 39 of our bare AlN films that had both, one-shot HSE06 differs from self-consistent HSE06 by 0.2% in the energy for each area, +0.12 eV (+1.9%) in the ionisation energy and +0.01 eV (+0.3%) in the gap."], "doubts": ["Some of these results are doubtful; see the notes after them."], "thickness_at_the_crystal's_density_nm": 1.49, "r²SCAN+rVV10_phase": "Of the 48 bonds that its middle has as cut, it has broken 0, and it has made 0 new. As vectors they lie 0.07 Å from the crystal's. The coordination there is 4.0. So it keeps its phase.", "energies": {"about": "The film's energy over that of its crystal and the gases, for the area of its two faces, so it's their mean. The cell takes up 4 NH3, as free molecules at 0 K.", "excess_energy_J_per_m2": {"r²SCAN+rVV10": 0.984, "r²SCAN": 0.952, "PBEsol": 0.851, "LDA": 0.624, "spread_as_percent_of_the_main_value": 37}, "the_compound's_usual_phase": "wurtzite (P6₃mc)", "the_film's_energy_over_that_phase's_crystal_and_the_gases_meV_per_cation": {"r²SCAN+rVV10": 170.6, "r²SCAN": 165.0, "PBEsol": 147.4, "LDA": 108.2}, "energy_of_the_change_from_the_bare_film_eV": {"for": "each pair of charges", "r²SCAN+rVV10": -3.139, "r²SCAN": -2.994, "PBEsol": -2.872, "LDA": -3.21, "methods_agree_on_the_sign": "yes"}}, "r²SCAN+rVV10_stress": {"about": "The film's stress beyond its crystal's, as the mean of its two faces. It's positive where a face would shrink, and x is along the cell's first axis.", "excess_stress_N_per_m": {"xx": 0.29, "yy": 0.63, "xy": 0.0}}, "r²SCAN+rVV10_polarisation": {"the_crystal's_bound_charge_by_formal_charges": "2.84 e on each face of the cell (136 μC/cm²), positive on the top", "opposite_charge_of_the_moved_ions_e": 4, "cations'_mean_shift_against_the_anions_along_x_y_and_the_normal_A": {"in_the_crystal": [0.0, 0.0, 0.588], "in_the_film's_middle": [0.0, 0.0, 0.664]}, "about_that_shift": "The film's is the crystal's, plus the mean change in each middle cation's offset from the centre of the 5 anions that are its nearest in the unstrained crystal.", "that_shift_in_the_middle_along_the_crystal's_as_percent_of_it": 113}, "levels_eV": {"the_top's_vacuum_over_the_bottom's": {"r²SCAN+rVV10": 2.48, "r²SCAN": 2.37, "PBEsol": 2.42, "LDA": 2.51}, "a_triplet's_energy_over_this_state_in_r²SCAN+rVV10": "about 1.0. "}, "r²SCAN+rVV10_structure": {"about": "Coordinations are Hoppe's effective ones, with their weighted bond lengths. An anion's charge is Bader's, with its hydrogens'. A face's anions are those down to 1.2 Å under its outer layer of cations.", "space_group_within_0.05_A": "Pc", "its_cut_leaves_two_like_faces": false, "the_crystal": {"coordination": 4.0, "bond_A": 1.888, "bader_charge_e": 2.42, "anions": ["8 N on 4 cations at 1.89 Å, -2.42 e"]}, "layers_of_cations_from_the_top": {"coordination": [4.0, 4.0, 4.0, 4.0, 4.0, 4.0], "bond_A": [1.886, 1.893, 1.892, 1.892, 1.894, 1.88], "bader_charge_e": [2.42, 2.41, 2.41, 2.41, 2.41, 2.41]}, "spacings_between_them_A": [2.505, 2.513, 2.512, 2.513, 2.523], "their_changes_from_the_crystal's_percent": [0.8, 1.1, 1.1, 1.1, 1.5], "each_face's_anions_and_any_foreign_ones_inside": {"top": ["4 N on 4 cations at 1.89 Å, -2.40 e", "4 NH2 on 1 cation at 1.84 Å, -0.67 e"], "bottom": ["4 NH on 3 cations at 1.89 Å, -1.75 e"]}, "cell_A": [[6.203, 0.0, 0.0], [3.102, 5.372, 0.0], [0.0, 0.0, 30.6]], "fractional_positions": {"H": "0.0655 0.6290 0.7709; 0.5655 0.6290 0.7708; 0.7994 0.1291 0.7708; 0.2994 0.1291 0.7708; 0.9929 0.3212 0.7659; 0.4929 0.3212 0.7659; 0.6798 0.8212 0.7658; 0.1798 0.8212 0.7658; 0.6648 0.6623 0.2292; 0.6648 0.1623 0.2292; 0.1648 0.6623 0.2292; 0.1648 0.1623 0.2291", "N": "0.1457 0.1696 0.7532; 0.6457 0.1696 0.7532; 0.6784 0.6697 0.7532; 0.1784 0.6697 0.7532; 0.8321 0.3290 0.6719; 0.3321 0.3290 0.6719; 0.3326 0.8290 0.6719; 0.8326 0.8290 0.6719; 0.1656 0.1620 0.5897; 0.1657 0.6620 0.5897; 0.6656 0.1620 0.5897; 0.6657 0.6620 0.5897; 0.3323 0.8288 0.5076; 0.8323 0.3288 0.5076; 0.8323 0.8288 0.5076; 0.3323 0.3288 0.5076; 0.1654 0.1622 0.4255; 0.1654 0.6622 0.4255; 0.6654 0.1622 0.4255; 0.6654 0.6622 0.4255; 0.3317 0.3289 0.3432; 0.3317 0.8289 0.3432; 0.8317 0.3289 0.3432; 0.8317 0.8289 0.3432; 0.1647 0.1623 0.2628; 0.6647 0.1623 0.2628; 0.6647 0.6623 0.2628; 0.1647 0.6623 0.2628", "Al": "0.1652 0.1623 0.6933; 0.6652 0.1623 0.6933; 0.1662 0.6623 0.6933; 0.6662 0.6623 0.6933; 0.3322 0.3287 0.6114; 0.3324 0.8287 0.6114; 0.8322 0.3287 0.6114; 0.8324 0.8287 0.6114; 0.1657 0.1621 0.5293; 0.1657 0.6621 0.5293; 0.6657 0.1621 0.5293; 0.6657 0.6621 0.5293; 0.3321 0.3289 0.4472; 0.3321 0.8289 0.4472; 0.8321 0.3289 0.4472; 0.8321 0.8289 0.4472; 0.1651 0.1623 0.3651; 0.1651 0.6623 0.3651; 0.6651 0.1623 0.3651; 0.6651 0.6623 0.3651; 0.3314 0.3290 0.2827; 0.3314 0.8290 0.2827; 0.8314 0.3290 0.2827; 0.8314 0.8290 0.2827"}}, "notes_on_the_results": {"doubts": ["The gap of the film is closed in r²SCAN+rVV10, so electrons may have moved between its faces or into empty states. Its k-mesh is then too coarse, so its energies and the vacuum's step are unsure, and no band edge is given.", "By formal charges, the crystal's polarisation and any moved ions leave over 11 μC/cm² on each face. So its energy and stress include those of the field and the changed polarisation throughout it, and aren't its faces' own.", "The bare film that its change counts from is only metastable, 0.69 J/m² over one that has left the phase, in r²SCAN+rVV10."]}, "run_times": ["a crystal's r²SCAN+rVV10 relaxation in VASP, with steps from PET-MAD (4 atoms): 162 s on 8 vCPUs (AMD EPYC).", "a search of the faces with the learned potential PET-MAD, 5 runs (12 to 64 atoms): 251 to 740 s each on 16 vCPUs (Intel Xeon).", "a film's r²SCAN+rVV10 relaxation in VASP, with steps from PET-MAD, 5 runs (64 atoms): 1,591 to 2,450 s each on 32 vCPUs (AMD EPYC, Intel Xeon).", "relaxations with the learned potential PET-MAD (64 atoms): 44 s on 8 vCPUs (AMD EPYC).", "a film's single points in VASP, in r²SCAN+rVV10, r²SCAN, PBEsol and the LDA, with Bader's charges by critic2 (64 atoms): 2,372 s on 32 vCPUs (AMD EPYC).", "a film's r²SCAN+rVV10 single point in VASP, as a triplet (64 atoms): 618 s on 32 vCPUs (Intel Xeon).", "a crystal's single points in VASP, in r²SCAN+rVV10, r²SCAN, PBEsol and the LDA, with Bader's charges by critic2, 3 runs (4 to 16 atoms): 78 to 229 s each on 8 vCPUs (AMD EPYC).", "a film's r²SCAN+rVV10 relaxation in VASP, with steps from PET-MAD, 2 runs (12 atoms): 295 to 1,958 s each on 8 vCPUs (AMD EPYC).", "a film's single points in VASP, in r²SCAN+rVV10, r²SCAN, PBEsol and the LDA, with Bader's charges by critic2 (12 atoms): 979 s on 8 vCPUs (AMD EPYC).", "a film's r²SCAN+rVV10 single point in VASP, as a triplet (12 atoms): 852 s on 8 vCPUs (AMD EPYC).", "a molecule's r²SCAN+rVV10 relaxation in VASP, and its single points in the other functionals (4 atoms): 344 s on 16 vCPUs (Intel Xeon).", "a crystal's one-shot HSE06 single point in VASP, after one in r²SCAN+rVV10, 2 runs (4 to 16 atoms): 73 to 93 s each on 8 vCPUs (AMD EPYC)."]}